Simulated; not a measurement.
{"formula": "Sr6RhPd", "space_group": "Amm2", "property": "electric field gradients and quadrupole couplings", "method": {"name": "r²SCAN+rVV10", "program": "our DFT code", "known_error": "In our tests on 74 crystals, 83 quadrupole couplings of various elements lay typically 10% from the measured ones, and within 25% four times in five, though small ones can be far off."}, "notes": ["The gradients are for atoms at rest. Vzz is the tensor's principal value of largest size. A coupling is the size of eQVzz/h, for the isotope's tabulated quadrupole moment Q (Stone, IAEA, INDC(NDS)-0833, 2021). A site's number counts its element's sites in the structure's order.", "The gradient at Pd is what is left of large parts that cancel. In our repeats of gradients over 0.3 × 10²¹ V/m² that passed our other checks, our DFT code's and VASP's sizes differed by over a quarter at 3 of 36 sites of Pd and 12 of 55 of Pt."], "caution": "Some of these results are doubtful; see the notes after them.", "structure": {"cell": {"a": 10.215, "b": 4.262, "c": 13.826}, "sites": [["Sr", "2a", 0, 0, 0], ["Sr", "2b", 0.5, 0, 0.1754], ["Sr", "4c", 0.1727, 0, 0.7406], ["Sr", "4c", 0.316, 0, 0.4413], ["Rh", "2a", 0, 0, 0.3482], ["Pd", "2b", 0.5, 0, 0.8357]], "relaxed_in": "r²SCAN+rVV10", "starting_structure": "a calculated one from the Open Quantum Materials Database"}, "values": {"sites": {"Sr1": {"Vzz_1e21_V_per_m2": 4.31, "asymmetry": 0.29, "isotope": "87Sr", "quadrupole_coupling_size_MHz": 31.7, "highest_NQR_line_MHz": 5.26}, "Sr2": {"Vzz_1e21_V_per_m2": 3.7, "asymmetry": 0.17, "isotope": "87Sr", "quadrupole_coupling_size_MHz": 27.3, "highest_NQR_line_MHz": 4.53}, "Sr3": {"Vzz_1e21_V_per_m2": 3.77, "asymmetry": 0.13, "isotope": "87Sr", "quadrupole_coupling_size_MHz": 27.8, "highest_NQR_line_MHz": 4.63}, "Sr4": {"Vzz_1e21_V_per_m2": 2.31, "asymmetry": 0.12, "isotope": "87Sr", "quadrupole_coupling_size_MHz": 17.0, "highest_NQR_line_MHz": 2.83}, "Rh": {"Vzz_1e21_V_per_m2": -2.02, "asymmetry": 0.53}, "Pd": {"Vzz_1e21_V_per_m2": -4.65, "asymmetry": 0.96, "Vzz_axis": "along a", "isotope": "105Pd", "quadrupole_coupling_size_MHz": 74.2, "highest_NQR_line_MHz": 19.8}}}, "ground_state": {"method": "r²SCAN+rVV10", "program": "our DFT code", "energy_above_hull_meV_per_atom": 17, "magnetic_order": "none"}, "notes_on_the_results": {"notes": ["By Löwdin's projections, Pd's d orbitals hold 9.46 electrons, and dxy + dx²−y² − (dxz + dyz)/2 − dz² is 0.00, with z along the axis of Vzz. These counts move charge from anions to cations, so they compare only between sites with like neighbours, and to about 0.03 electron. A positive imbalance makes Vzz more positive, but uneven p orbitals, which aren't counted, often outweigh it.", "At Sr1, Sr2, Sr3, Sr4 and Rh, a coarser mesh of k-points may change the gradient by up to a quarter, or by 0.04 × 10²¹ V/m² where it is small.", "Where the asymmetry is near 1, Vzz's sign and axis say little."]}, "run_times": {"this_property": ["Our DFT code, r²SCAN+rVV10 single point with electric field gradients, 2 runs (8 atoms): 20 s (600 k-points) and 46 s (1,280 k-points) on 16 vCPUs (AMD EPYC).", "Our DFT code, r²SCAN+rVV10 single point (8 atoms, 288 k-points): 21 s on 16 vCPUs (AMD EPYC).", "Together these used 23 vCPU-minutes."]}}